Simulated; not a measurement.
{"formula": "SrGaNpO6", "space_group": "P-31c", "property": "orbital make-up of the electronic states", "method": {"name": "r²SCAN, with Löwdin's projections of the states", "program": "our DFT code", "known_error": "In our tests on 61 crystals, our DFT code and VASP agreed within 0.05 eV on a centre and 1 point on a share nine times in ten, but another choice of orbitals often changes a share by 10 to 60% of itself, and typically moves a centre by 0.1 eV, or by 0.3 for an early metal's d and 0.7 for a metal's p."}, "notes": ["Our DFT code projects the states on free atoms' orbitals, made orthogonal by Löwdin's method, and our own script averages over energy, so counts and shares are approximate.", "A shell's centre is the mean energy of the middle 80% of its filled states, over all its element's atoms, and its marks are the means around their 10% and 90% points. Its count includes its share of the bonds, so a formally empty shell has one too.", "What a shell has below the lowest energy that is counted, as in the 2s bands of N, O and F, is left out, so its count can be short.", "Energies are from the valence-band top, and states are counted down to −12 eV, or −17 for Ga 4s. A shell may have gaps between its marks, so its centre is a mean and needn't be a level. Weight in a distant band can pull a mark far out, and the centre too.", "In reality the 5f states of Np are much changed by spin–orbit coupling and by correlation, which are left out, so their figures are only a rough guide.", "The shares of the highest filled and the lowest empty state are means over any states that are degenerate with them. Those within 0.3 eV can differ, since a flatter band nearby can outweigh that state.", "The rest of the states lies in shells that aren't named, such as most elements' outer s, or in no orbital, as between the atoms. Most metals' empty p shells aren't projected on, so their neighbours' counts and shares take in part of that weight.", "The empty d shell of Sr is projected on for the shares, and not for the counts.", "The d shells of Sr and Np are wide enough to take in part of the neighbours' states, so their weight in the filled states can be too high.", "The remaining notes are on the crystal's structure and ground state.", "Where empty 5f levels set the gap, that in r²SCAN can be far narrower than a hybrid functional's, and we haven't tested it against measurement.", "With spin–orbit coupling a gap in r²SCAN is usually too narrow, so it needn't be nearer the real one than the gap without."], "values": {"filled_shells": {"Ga 4s": {"electrons_per_atom": 0.5, "centre_eV": -6.12, "lower_mark_eV": -12.5, "upper_mark_eV": -4.7}, "Ga 4p": {"electrons_per_atom": 0.7, "centre_eV": -3.5, "lower_mark_eV": -4.1, "upper_mark_eV": -1.4}, "Np 6d": {"electrons_per_atom": 1.7, "centre_eV": -3.29, "lower_mark_eV": -4.9, "upper_mark_eV": -1.8}, "Np 5f": {"electrons_per_atom": 3.5, "centre_eV": -1.85, "lower_mark_eV": -3.2, "upper_mark_eV": -0.4}, "O 2p": {"electrons_per_atom": 4.7, "centre_eV": -1.96, "lower_mark_eV": -4.1, "upper_mark_eV": -0.3}}, "shares_within_0.3_eV_of_the_valence_band_top_percent": {"O 2p": 80, "Np 5f": 10, "Sr 4d": 1, "the rest": 7}, "shares_within_0.3_eV_of_the_conduction_band_bottom_percent": {"Np 5f": 95, "O 2p": 4}, "shares_of_the_highest_filled_state_percent": {"O 2p": 89, "Np 5f": 6, "the rest": 5}, "shares_of_the_lowest_empty_state_percent": {"Np 5f": 98, "O 2p": 1}}, "structure": {"cell": {"a": 5.295, "c": 10.807}, "sites": [["Sr", "2b", 0, 0, 0], ["Ga", "2c", "1/3", "2/3", 0.25], ["Np", "2d", "2/3", "1/3", 0.25], ["O", "12i", 0.0037, 0.3722, 0.1481]], "relaxed_in": "r²SCAN", "starting_structure": "a calculated one from the Alexandria database"}, "ground_state": {"method": "r²SCAN", "program": "our DFT code", "energy_above_hull_meV_per_atom": 146, "magnetic_order": "none"}, "run_times": {"this_property": ["Our DFT code, r²SCAN single point with density of states, 2 runs (18 atoms, 108 k-points, 720-point k-mesh for the density of states): 39 to 44 s each on 16 vCPUs (Intel Xeon).", "Of these, the runs added for the analysis of the shells (methods run: r²SCAN) used 10 vCPU-minutes.", "Of these, the runs added for the analysis of the band edges (methods run: r²SCAN) used 12 vCPU-minutes.", "A calculation may also rest on runs that weren't added for it."]}}